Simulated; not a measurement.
{"formula": "RbBi2", "space_group": "Fd-3m", "property": "relaxed structure and ground state", "method": {"name": "PBE+D3", "program": "dft", "in_general": "The crystal is relaxed with density functional theory in a plane-wave PAW code, using PBE+D3, with spin. That is PBE, a GGA functional, with the D3(BJ) correction for dispersion forces. DFT starts from a learned potential's guess (PET-MAD or PET-OMat) where that lies near the starting structure, and from the starting structure too where the guess goes far. A few collinear magnetic orders are tried wherever a moment survives, and the relaxation keeps the starting symmetry unless such an order lowers it. All this is at 0 K, for perfectly ordered crystals, without zero-point energy, spin–orbit coupling or a Hubbard U."}, "structure": {"origin_choice": 2, "cell": {"a": 9.545}, "sites": [["Rb", "8a", 0.125, 0.125, 0.125], ["Bi", "16d", 0.5, 0.5, 0.5]], "relaxed_in": "PBE+D3", "starting_structure": "a calculated one from the Materials Project", "before_relaxation": {"space_group": "Fd-3m", "origin_choice": 2, "cell": {"a": 9.603}, "sites": [["Rb", "8a", 0.125, 0.125, 0.125], ["Bi", "16d", 0.5, 0.5, 0.5]]}}, "values": {"volume_Å3_per_atom": 36.24, "density_g_per_cm3": 7.69, "formation_energy_eV_per_atom": -0.323, "band_gap_eV": 0.0, "magnetic_order": "none"}, "notes_on_the_results": {"notes": ["Relaxed RbBi₂: space group Fd-3m, 6 atoms in the primitive cell, 36.24 Å³ per atom, 7.69 g/cm³", "Neighbours: Rb has 12 Bi at 3.96 Å and 4 Rb at 4.13 Å. Bi has 6 Bi at 3.37 Å and 6 Rb at 3.96 Å.", "Formation energy: −0.323 eV per atom, from bcc Rb (space group Im-3m) and rhombohedral Bi (space group R-3m).", "Magnetism: no moments survive from a start with parallel spins.", "Band gap (PBE+D3): none, so it is a metal. The density of states at the Fermi level, averaged over about 0.1 eV, is 0.42 per eV per atom."]}, "run_times": {"this_calculation": ["PBE+D3 single point, 3 runs (6 atoms): from 3 s (6×6×6 k-mesh, light settings) to 5 s (4×4×4 k-mesh, spin-polarised) on 4 vCPUs (AMD EPYC), summing to 12 s.", "PBE+D3 relaxation, 2 runs (6 atoms, 4 steps): 6 s (6×6×6 k-mesh) and 6 s (432 k-points) on 4 vCPUs (AMD EPYC).", "PBE+D3 single point with band energies, 2 runs (6 atoms, bands at 45 k-points): 6 s (6×6×6 k-mesh) and 7 s (432 k-points) on 4 vCPUs (AMD EPYC).", "s-dftd3, D3 dispersion energies at several volumes (6 atoms): 1 s on 4 vCPUs (AMD EPYC).", "Together these used 2.5 vCPU-minutes."]}}